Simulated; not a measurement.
{"formula": "Li3RhH4", "space_group": "Cmcm", "property": "phonon spectrum", "method": {"name": "harmonic phonons by finite displacements in r²SCAN", "program": "The DFT code for the forces and phonopy 4.13 for the interpolation, with our own scripts for the force constants and sums", "known_error": "In our tests of r²SCAN on insulators without moments, the highest optical frequency at Γ, without any longitudinal shift, was typically 1.3% from the measured one (91 crystals) and the entropy at 298 K 1.2% (62), with nine in ten within about 6 and 4%, but one soft polar mode was 30% too low."}, "notes": ["The force constants are from frozen waves at 6 distinct wavevectors, on a superlattice that is at least 7 Å across.", "The LO–TO splitting is from Born charges and ε∞ found by perturbation theory with r²SCAN.", "On a superlattice under 10 Å across the displacements may be off by 5% or more, since it has few of the long waves on which they rest.", "The sums over the modes are given whether or not the crystal survives to each temperature, and leave out anharmonicity and thermal expansion.", "An instability between the calculated wavevectors could be missed, as could a weak one to a uniform strain.", "The Debye temperature is that of a Debye spectrum with the same mean frequency, and can lie far from the usual one, which rests on the sound waves.", "The dispersion's lines are in the reciprocal axes of the conventional cell, and run from Γ up to the wave that doubles the primitive cell. A point with * is interpolated, which is least sure for the lowest branches, and can make a real mode imaginary. At ζ = 0 the longitudinal modes have their shift for that direction. On a superlattice under 10 Å across, a low mode with * can be off by half or more, as one was in our test of HfVGe.", "Wavevectors q are in the reciprocal axes of the conventional cell. After ≡ comes the shortest equivalent one."], "structure": {"cell": {"a": 3.743, "b": 8.901, "c": 8.793}, "sites": [["Li", "4c", 0, 0.0099, 0.25], ["Li", "8f", 0, 0.3373, 0.0699], ["Rh", "4c", 0, 0.7015, 0.25], ["H", "8f", 0, 0.1691, 0.6132], ["H", "8f", 0, 0.4362, 0.6232]], "relaxed_in": "r²SCAN", "starting_structure": "a calculated one from the Materials Project"}, "values": {"has_imaginary_modes": false, "highest_frequency_cm-1": 1918, "optical_frequencies_at_gamma_cm-1": [74, 90, 135, 138, 203, 205, 230, 250, 260, 270, 277, 288, 304, 313, 336, 336, 349, 369, 379, 398, 408, 471, 473, 521, 536, 549, 566, 855, 867, 916, 921, 973, 973, 981, 985, 994, 1004, 1565, 1592, 1611, 1679, 1886, 1900, 1900, 1909], "frequencies_at_zone_boundary_cm-1": {"q = (0, 0, 1/2)": [47, 47, 54, 54, 96, 96, 180, 180, 241, 241, 244, 244, 284, 284, 315, 315, 316, 316, 365, 365, 376, 376, 401, 401, 471, 471, 529, 529, 559, 559, 861, 861, 919, 919, 973, 973, 982, 982, 1000, 1000, 1572, 1572, 1683, 1683, 1888, 1888, 1908, 1908], "q = (1, 0, 0) ≡ (0, 1, 0)": [68, 107, 125, 135, 138, 142, 149, 206, 209, 212, 227, 248, 260, 273, 280, 333, 341, 343, 343, 352, 364, 367, 424, 446, 479, 499, 501, 505, 594, 608, 845, 869, 891, 892, 968, 969, 975, 979, 1000, 1010, 1556, 1600, 1605, 1677, 1896, 1898, 1906, 1918], "q = (1/2, 1/2, 1/2)": [71, 71, 111, 111, 141, 141, 192, 192, 201, 201, 233, 233, 278, 278, 306, 306, 366, 366, 378, 378, 423, 423, 437, 437, 477, 477, 523, 523, 586, 586, 857, 857, 904, 904, 961, 961, 969, 969, 988, 988, 1577, 1577, 1625, 1625, 1890, 1890, 1905, 1905], "q = (1/2, 1/2, 0)": [72, 86, 98, 116, 130, 139, 190, 192, 195, 214, 220, 241, 276, 285, 292, 321, 361, 366, 382, 388, 408, 417, 446, 448, 469, 486, 515, 517, 582, 591, 857, 857, 904, 904, 960, 961, 967, 969, 987, 989, 1577, 1579, 1622, 1627, 1889, 1891, 1903, 1908], "q = (1, 0, 1/2) ≡ (0, 1, 1/2)": [106, 106, 115, 115, 135, 135, 171, 171, 219, 219, 232, 232, 272, 272, 322, 322, 336, 336, 354, 354, 355, 355, 437, 437, 488, 488, 504, 504, 602, 602, 855, 855, 893, 893, 968, 968, 977, 977, 1005, 1005, 1572, 1572, 1641, 1641, 1900, 1900, 1911, 1911]}, "dispersion_cm-1": {"(ζ, 0, 0)": {"ζ = 0": [0, 0, 0, 74, 90, 135, 138, 203, 205, 230, 250, 260, 277, 285, 288, 304, 313, 336, 336, 352, 369, 379, 398, 408, 471, 473, 521, 541, 549, 566, 855, 867, 916, 921, 973, 973, 981, 985, 1004, 1005, 1565, 1592, 1611, 1679, 1886, 1900, 1900, 1909], "ζ = 1/2*": [92, 95, 100, 118, 119, 126, 197, 197, 199, 208, 212, 241, 265, 287, 295, 322, 356, 370, 384, 393, 410, 416, 455, 461, 468, 485, 508, 511, 577, 588, 856, 858, 905, 905, 960, 961, 967, 969, 987, 990, 1581, 1582, 1618, 1623, 1892, 1894, 1900, 1905], "ζ = 1": [68, 107, 125, 135, 138, 142, 149, 206, 209, 212, 227, 248, 260, 273, 280, 333, 341, 343, 343, 352, 364, 367, 424, 446, 479, 499, 501, 505, 594, 608, 845, 869, 891, 892, 968, 969, 975, 979, 1000, 1010, 1556, 1600, 1605, 1677, 1896, 1898, 1906, 1918]}, "(0, ζ, 0)": {"ζ = 0": [0, 0, 0, 74, 90, 135, 138, 203, 230, 250, 260, 270, 276, 277, 288, 304, 313, 336, 336, 349, 369, 384, 398, 444, 471, 473, 521, 536, 549, 566, 855, 867, 916, 921, 973, 973, 981, 985, 994, 1005, 1592, 1611, 1656, 1679, 1886, 1900, 1903, 1909], "ζ = 1/2*": [50, 64, 96, 104, 120, 121, 137, 217, 228, 231, 244, 251, 270, 276, 287, 308, 331, 341, 348, 350, 363, 368, 425, 439, 474, 486, 511, 521, 571, 586, 850, 868, 905, 908, 970, 971, 978, 982, 997, 1007, 1586, 1599, 1629, 1666, 1896, 1899, 1909, 1912], "ζ = 1": [68, 107, 125, 135, 138, 142, 149, 206, 209, 212, 227, 248, 260, 273, 280, 333, 341, 343, 343, 352, 364, 367, 424, 446, 479, 499, 501, 505, 594, 608, 845, 869, 891, 892, 968, 969, 975, 979, 1000, 1010, 1556, 1600, 1605, 1677, 1896, 1898, 1906, 1918]}, "(0, 0, ζ)": {"ζ = 0": [0, 0, 0, 74, 90, 135, 155, 203, 205, 230, 254, 260, 270, 288, 304, 313, 336, 336, 349, 369, 369, 379, 398, 408, 471, 473, 521, 536, 550, 566, 855, 867, 916, 921, 973, 973, 981, 985, 994, 1005, 1565, 1592, 1674, 1679, 1886, 1900, 1900, 1909], "ζ = 1/4*": [24, 27, 52, 66, 78, 125, 163, 196, 215, 235, 251, 262, 268, 289, 307, 313, 326, 328, 358, 369, 372, 378, 399, 406, 471, 473, 524, 534, 553, 564, 857, 865, 917, 920, 973, 973, 981, 983, 996, 1003, 1566, 1584, 1679, 1682, 1886, 1893, 1905, 1909], "ζ = 1/2": [47, 47, 54, 54, 96, 96, 180, 180, 241, 241, 244, 244, 284, 284, 315, 315, 316, 316, 365, 365, 376, 376, 401, 401, 471, 471, 529, 529, 559, 559, 861, 861, 919, 919, 973, 973, 982, 982, 1000, 1000, 1572, 1572, 1683, 1683, 1888, 1888, 1908, 1908]}}, "density_of_states": {"bin_width_cm-1": 100, "percent_of_modes": [6, 12, 13, 14, 9, 8, 0, 0, 5, 14, 2, 0, 0, 0, 0, 4, 4, 0, 6, 2]}, "mean_frequency_cm-1": 679, "mean_frequency_by_element_cm-1": {"Li": 315, "Rh": 142, "H": 1086}, "debye_temperature_of_the_mean_frequency_K": 1303, "widest_gap_cm-1": 546, "branch_groups": [{"branches": 28, "range_cm-1": [0, 541], "kinetic_energy_percent": {"Li": 63, "Rh": 21, "H": 16}}, {"branches": 2, "range_cm-1": [549, 608], "kinetic_energy_percent": {"H": 91}}, {"branches": 2, "range_cm-1": [845, 869], "kinetic_energy_percent": {"H": 98}}, {"branches": 2, "range_cm-1": [891, 921], "kinetic_energy_percent": {"H": 98}}, {"branches": 6, "range_cm-1": [960, 1010], "kinetic_energy_percent": {"H": 97}}, {"branches": 4, "range_cm-1": [1556, 1683], "kinetic_energy_percent": {"H": 98}}, {"branches": 4, "range_cm-1": [1863, 1918], "kinetic_energy_percent": {"H": 100}}], "zero_point_energy_meV_per_atom": 126.3, "vibrational_free_energy_meV_per_atom": {"50 K": 126, "100 K": 125, "200 K": 119, "298 K": 107, "600 K": 45, "1000 K": -85}, "vibrational_entropy_J_per_K_mol_atoms": {"50 K": 0.9, "100 K": 3.3, "200 K": 8.9, "298 K": 13.8, "600 K": 25.5, "1000 K": 36.2}, "isochoric_heat_capacity_J_per_K_mol_atoms": {"50 K": 2.0, "100 K": 5.4, "200 K": 10.7, "298 K": 14.0, "600 K": 19.4, "1000 K": 22.3}, "isochoric_specific_heat_at_298_K_J_per_g_K": 0.875, "mean_on_site_force_constant_N_per_m": {"Li": 47, "Rh": 322, "H": 86}, "rms_displacement_along_one_axis_at_298_K_Å": {"Li": 0.143, "Rh": 0.093, "H": 0.175}, "rms_displacement_along_one_axis_at_0_K_Å": {"Li": 0.095, "Rh": 0.04, "H": 0.145}, "rms_displacement_by_axis_at_298_K_Å": {"Li": {"a": 0.125, "b": 0.152, "c": 0.149}, "Rh": {"a": 0.098, "b": 0.088, "c": 0.092}, "H": {"a": 0.206, "b": 0.155, "c": 0.159}}}, "ground_state": {"method": "r²SCAN", "program": "dft", "energy_above_hull_meV_per_atom": 0, "magnetic_order": "none"}, "notes_on_the_results": {"notes": ["The optical frequencies at Γ are without the shift of the longitudinal modes, which takes none above the highest.", "The zone's boundary is listed only where a wave doubles the cell. The softest mode there has 83% of its kinetic energy on Rh and 14% on Li, and moves the atoms mostly along b.", "The remaining notes are on the crystal's structure and ground state.", "At its size, the gap in r²SCAN is typically 20 to 40% too narrow, by our tests, and can be under half the real one."]}, "run_times": {"this_property": ["r²SCAN single point (16 atoms, 384 k-points): 14 s on 4 vCPUs (AMD EPYC).", "r²SCAN single point, 65 runs: from 10 s (16 atoms, 384 k-points) to 25 s (32 atoms, 192 k-points) on 16 vCPUs (AMD EPYC), summing to 19 min.", "r²SCAN DFPT permittivity and Born charges with their ground state (16 atoms, 320 k-points, 1,280-point k-mesh for the density and further k-points of its own for the field's response): 25 s on 16 vCPUs (AMD EPYC).", "phonopy, phonon spectrum and thermal properties from given force constants (16 atoms): 6 s on 4 vCPUs (AMD EPYC).", "phonopy, phonon density of states from given force constants (16 atoms): 4 s on 4 vCPUs (AMD EPYC).", "phonopy, phonon dispersion from given force constants (16 atoms): 2 s on 4 vCPUs (AMD EPYC).", "Together these used 5.3 vCPU-hours."]}}